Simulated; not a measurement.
{"series": "Bi adatoms at steps of Al", "what_changes": "the step", "about": "These values are gathered from the members' own records, and the series may have further members that aren't given here. A pair of members is compared in the methods that have both. The methods disagree on it if two put it in opposite orders, each by more than any stated margin, and it's otherwise too close to tell if one is within that margin. Signs are counted likewise. A percentage is null where the mean size is within the margin. Agreement between methods doesn't show that they're right.", "quantities": [{"quantity": "barrier for hopping along the step's foot, in eV", "methods_and_checks": ["Plane-wave PAW in the DFT code. Sites and paths were searched on a learned potential that was corrected to each member's first method, and were converged in every semilocal one, while any hybrid's values are single points. The steps lie only four to six rows apart, and wider terraces weren't tried. That, the slab's thinness and its k-mesh can each move a small value by a large part of itself. A barrier for hopping is the highest saddle on the lowest route that was found from the adatom's lowest site to a copy of it, less that site's energy. Against 5 measured barriers along steps, r²SCAN+rVV10's median error is 35% (0.27 eV), and against 10 measured Ehrlich–Schwoebel barriers it is 0.15 eV (120% of their mean size), with 0.68 eV the worst. PBEsol's are 39% and 136%, and RPBE's 30% and 98%. Always guessing the median measured value would err by 18% and 0.05 eV (44%), so both miss our marks. It was noticed afterwards that one measured descent probably counts from a trap at the step's brink. Counted so, r²SCAN+rVV10's median error falls to 0.10 eV (85%), which still misses. Real steps have kinks, at which descent can be easier."], "members": [{"member": "a B step (with a triangular microfacet) of Al(111)", "r²SCAN+rVV10": 0.525, "PBEsol": 0.565, "RPBE": 0.495}, {"member": "a close-packed step of Al(100)", "r²SCAN+rVV10": 0.376, "PBEsol": 0.347, "RPBE": 0.329}, {"member": "an A step (with a square microfacet) of Al(111)", "r²SCAN+rVV10": 0.361, "PBEsol": 0.32, "RPBE": 0.325}], "agreement": {"margin": 0.02, "all methods": {"on_each_member's_sign": {"agree": 3, "disagree": 0}, "on_each_pair's_order": {"agree": 2, "disagree": 0, "too_close_to_tell": 1}}, "PBEsol against r²SCAN+rVV10": {"on_each_member's_sign": {"agree": 3, "disagree": 0}, "on_each_pair's_order": {"agree": 2, "disagree": 0, "too_close_to_tell": 1}, "mean_difference": -0.01, "mean_absolute_difference_as_percent_of_the_mean_size": 8.7, "mean_absolute_difference_in_changes_between_members_as_percent_of_their_mean_size": 49.4}, "RPBE against r²SCAN+rVV10": {"on_each_member's_sign": {"agree": 3, "disagree": 0}, "on_each_pair's_order": {"agree": 2, "disagree": 0, "too_close_to_tell": 1}, "mean_difference": -0.0377, "mean_absolute_difference_as_percent_of_the_mean_size": 9.0, "mean_absolute_difference_in_changes_between_members_as_percent_of_their_mean_size": 10.4}}}, {"quantity": "Ehrlich–Schwoebel barrier, by a hop, in eV", "methods_and_checks": ["Plane-wave PAW in the DFT code. Sites and paths were searched on a learned potential that was corrected to each member's first method, and were converged in every semilocal one, while any hybrid's values are single points. The steps lie only four to six rows apart, and wider terraces weren't tried. That, the slab's thinness and its k-mesh can each move a small value by a large part of itself. An Ehrlich–Schwoebel barrier is the descent's saddle less that of the terrace's hop. Against 5 measured barriers along steps, r²SCAN+rVV10's median error is 35% (0.27 eV), and against 10 measured Ehrlich–Schwoebel barriers it is 0.15 eV (120% of their mean size), with 0.68 eV the worst. PBEsol's are 39% and 136%, and RPBE's 30% and 98%. Always guessing the median measured value would err by 18% and 0.05 eV (44%), so both miss our marks. It was noticed afterwards that one measured descent probably counts from a trap at the step's brink. Counted so, r²SCAN+rVV10's median error falls to 0.10 eV (85%), which still misses. Real steps have kinks, at which descent can be easier."], "members": [{"member": "a B step (with a triangular microfacet) of Al(111)", "r²SCAN+rVV10": 0.086, "PBEsol": 0.101, "RPBE": -0.005}, {"member": "a close-packed step of Al(100)", "r²SCAN+rVV10": 0.247, "PBEsol": 0.278, "RPBE": 0.182}, {"member": "an A step (with a square microfacet) of Al(111)", "r²SCAN+rVV10": 0.227, "PBEsol": 0.279, "RPBE": 0.175}], "agreement": {"margin": 0.02, "all methods": {"on_each_member's_sign": {"agree": 2, "disagree": 0, "too_close_to_tell": 1}, "on_each_pair's_order": {"agree": 2, "disagree": 0, "too_close_to_tell": 1}}, "PBEsol against r²SCAN+rVV10": {"on_each_member's_sign": {"agree": 3, "disagree": 0}, "on_each_pair's_order": {"agree": 2, "disagree": 0, "too_close_to_tell": 1}, "mean_difference": 0.0327, "mean_absolute_difference_as_percent_of_the_mean_size": 17.5, "mean_absolute_difference_in_changes_between_members_as_percent_of_their_mean_size": 23.0}, "RPBE against r²SCAN+rVV10": {"on_each_member's_sign": {"agree": 2, "disagree": 0, "too_close_to_tell": 1}, "on_each_pair's_order": {"agree": 2, "disagree": 0, "too_close_to_tell": 1}, "mean_difference": -0.0693, "mean_absolute_difference_as_percent_of_the_mean_size": 37.1, "mean_absolute_difference_in_changes_between_members_as_percent_of_their_mean_size": 24.2}}}, {"quantity": "energy at the step's foot, from the terrace, in eV", "methods_and_checks": ["Plane-wave PAW in the DFT code. Sites and paths were searched on a learned potential that was corrected to each member's first method, and were converged in every semilocal one, while any hybrid's values are single points. The steps lie only four to six rows apart, and wider terraces weren't tried. That, the slab's thinness and its k-mesh can each move a small value by a large part of itself. It is negative where the step's foot binds the adatom more strongly than the terrace does. It wasn't checked against measurements."], "members": [{"member": "a B step (with a triangular microfacet) of Al(111)", "r²SCAN+rVV10": -0.389, "PBEsol": -0.415, "RPBE": -0.301}, {"member": "a close-packed step of Al(100)", "r²SCAN+rVV10": -0.007, "PBEsol": -0.071, "RPBE": 0.021}, {"member": "an A step (with a square microfacet) of Al(111)", "r²SCAN+rVV10": -0.383, "PBEsol": -0.386, "RPBE": -0.266}], "agreement": {"margin": 0.02, "all methods": {"on_each_member's_sign": {"agree": 2, "disagree": 1}, "on_each_pair's_order": {"agree": 2, "disagree": 0, "too_close_to_tell": 1}}, "PBEsol against r²SCAN+rVV10": {"on_each_member's_sign": {"agree": 2, "disagree": 0, "too_close_to_tell": 1}, "on_each_pair's_order": {"agree": 2, "disagree": 0, "too_close_to_tell": 1}, "mean_difference": -0.031, "mean_absolute_difference_as_percent_of_the_mean_size": 11.9, "mean_absolute_difference_in_changes_between_members_as_percent_of_their_mean_size": 16.0}, "RPBE against r²SCAN+rVV10": {"on_each_member's_sign": {"agree": 2, "disagree": 0, "too_close_to_tell": 1}, "on_each_pair's_order": {"agree": 2, "disagree": 0, "too_close_to_tell": 1}, "mean_difference": 0.0777, "mean_absolute_difference_as_percent_of_the_mean_size": 29.9, "mean_absolute_difference_in_changes_between_members_as_percent_of_their_mean_size": 23.3}}}, {"quantity": "adsorption energy at the step's foot, in eV", "methods_and_checks": ["Plane-wave PAW in the DFT code. Sites and paths were searched on a learned potential that was corrected to each member's first method, and were converged in every semilocal one, while any hybrid's values are single points. The steps lie only four to six rows apart, and wider terraces weren't tried. That, the slab's thinness and its k-mesh can each move a small value by a large part of itself. An adsorption energy is from the clean slab and the free atom, and is negative where the atom binds. Against 26 measured adsorption energies of metal atoms, nearly all on metals, r²SCAN+rVV10's median error is 26% (0.53 eV; always guessing the measured median gives 15%), and it binds too strongly in 21. That misses our mark of 10%."], "members": [{"member": "a B step (with a triangular microfacet) of Al(111)", "r²SCAN+rVV10": -3.186, "PBEsol": -3.561, "RPBE": -2.722}, {"member": "a close-packed step of Al(100)", "r²SCAN+rVV10": -3.245, "PBEsol": -3.618, "RPBE": -2.766}, {"member": "an A step (with a square microfacet) of Al(111)", "r²SCAN+rVV10": -3.222, "PBEsol": -3.591, "RPBE": -2.75}], "agreement": {"margin": 0.02, "all methods": {"on_each_member's_sign": {"agree": 3, "disagree": 0}, "on_each_pair's_order": {"agree": 2, "disagree": 0, "too_close_to_tell": 1}}, "PBEsol against r²SCAN+rVV10": {"on_each_member's_sign": {"agree": 3, "disagree": 0}, "on_each_pair's_order": {"agree": 3, "disagree": 0}, "mean_difference": -0.372, "mean_absolute_difference_as_percent_of_the_mean_size": 11.6, "mean_absolute_difference_in_changes_between_members_as_percent_of_their_mean_size": 10.2}, "RPBE against r²SCAN+rVV10": {"on_each_member's_sign": {"agree": 3, "disagree": 0}, "on_each_pair's_order": {"agree": 2, "disagree": 0, "too_close_to_tell": 1}, "mean_difference": 0.472, "mean_absolute_difference_as_percent_of_the_mean_size": 14.7, "mean_absolute_difference_in_changes_between_members_as_percent_of_their_mean_size": 25.4}}}, {"quantity": "Ehrlich–Schwoebel barrier, by exchange, in eV", "methods_and_checks": ["Plane-wave PAW in the DFT code. Sites and paths were searched on a learned potential that was corrected to each member's first method, and were converged in every semilocal one, while any hybrid's values are single points. The steps lie only four to six rows apart, and wider terraces weren't tried. That, the slab's thinness and its k-mesh can each move a small value by a large part of itself. An Ehrlich–Schwoebel barrier is the descent's saddle less that of the terrace's hop. Against 5 measured barriers along steps, r²SCAN+rVV10's median error is 35% (0.27 eV), and against 10 measured Ehrlich–Schwoebel barriers it is 0.15 eV (120% of their mean size), with 0.68 eV the worst. PBEsol's are 39% and 136%, and RPBE's 30% and 98%. Always guessing the median measured value would err by 18% and 0.05 eV (44%), so both miss our marks. It was noticed afterwards that one measured descent probably counts from a trap at the step's brink. Counted so, r²SCAN+rVV10's median error falls to 0.10 eV (85%), which still misses. Real steps have kinks, at which descent can be easier."], "members": [{"member": "a close-packed step of Al(100)", "r²SCAN+rVV10": 0.421, "PBEsol": 0.389, "RPBE": 0.406}, {"member": "an A step (with a square microfacet) of Al(111)", "r²SCAN+rVV10": 0.226, "PBEsol": 0.193, "RPBE": 0.236}], "agreement": {"margin": 0.02, "all methods": {"on_each_member's_sign": {"agree": 2, "disagree": 0}, "on_each_pair's_order": {"agree": 1, "disagree": 0}}, "PBEsol against r²SCAN+rVV10": {"on_each_member's_sign": {"agree": 2, "disagree": 0}, "on_each_pair's_order": {"agree": 1, "disagree": 0}, "mean_difference": -0.0325, "mean_absolute_difference_as_percent_of_the_mean_size": 10.0, "mean_absolute_difference_in_changes_between_members_as_percent_of_their_mean_size": 0.5}, "RPBE against r²SCAN+rVV10": {"on_each_member's_sign": {"agree": 2, "disagree": 0}, "on_each_pair's_order": {"agree": 1, "disagree": 0}, "mean_difference": -0.0025, "mean_absolute_difference_as_percent_of_the_mean_size": 3.9, "mean_absolute_difference_in_changes_between_members_as_percent_of_their_mean_size": 12.8}}}]}